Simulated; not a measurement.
{"subject": "A step of wet etching: the Si–O bond of Si(CH₃)₃–OSi(OH)₃, attacked in water by NH₂OH, by its O, with 3 further water molecules", "context": "The cluster is a free molecule that stands for one site of a silylated oxide or low-k film, with no lattice to hold it. The etchant is met in hydroxylamine strippers. Clusters and etchants are crossed systematically, so this needn't be a workable etch, and one step's rate isn't a film's etch rate.", "cluster_smiles": "C[Si:1](C)(C)[O:2][Si](O)(O)O", "etchant_smiles": "[OH:3]N", "numbered_atoms": "1 is the centre, 2 leaves it, and 3 or an atom like it attacks. Protons on N, O, S and halogens are free to move, so the names are of the starting forms.", "total_charge": 0, "method": {"search": "A learned potential (OrbMol-v2), with a correction for the solvent that we fitted to DFT, searched at random for the complexes, intermediates and saddles, with protons passing directly or by way of the other molecules. It kept only paths on which the named etchant breaks the named bond, though a water may bind the centre too, and which leave the cluster's other bonds whole. So an attack by another of the molecules, on another bond or on a capping group may be faster. Most of that search ran on a quicker network that we taught to copy the potential, which then refined the lowest. All structures are closed shells, so no path by way of radicals, or of the solid's own electrons and holes, was searched.", "structures_and_vibrations": "B3LYP-D4 in PySCF, in a C-PCM continuum of water with SMD's radii (but at least 2 Å for metals), then converged the lowest candidates, followed each saddle downhill to both its ends by relaxations in short steps, and gave the vibrations, by differences of its forces. Its basis is def2-SVP on H to F, and def2-TZVP on heavier atoms without the main groups' f functions, with diffuse functions on N, chalcogens and halogens. Every structure, vibration and energy here is from DFT or beyond. ", "energies": "Final energies are single points by PySCF, in the def2-TZVPD basis with density fitting, in SMD's continuum of water at 25 °C, with SMD18's radii for Br and I and at least 2 Å for each metal. Elements past Kr have def2's scalar-relativistic core potentials, and there is no other relativity, no spin–orbit coupling and no counterpoise correction. The second continuum is C-PCM, with 1.2 times the van der Waals radii (1.32 Å for H, and at least 2.4 Å for metals) and no surface tensions. The values in a vacuum are on the same structures. There most ions with two or more negative charges don't bind their last electrons, which only the basis holds in. CCSD(T) is a composite estimate of its basis limit in a vacuum, with ωB97M-V's solvation energy added: Hartree–Fock in quadruple zeta, MP2's correlation extrapolated from triple and quadruple zeta (both by PySCF), and Psi4's DLPNO-CCSD(T) less its local MP2 in triple zeta, with its normal cut-offs, but for a tight one on pairs and looser ones on triples. The bases are jun-cc-pV(n+d)Z for H, B to F and Al to Cl, cc-pwCVnZ for the d block, and aug-cc-pwCVnZ less its highest diffuse shell for the heavier p block, with core potentials from Cu on. The d block's outer cores and the heavier p block's d shells are correlated, and other cores are frozen. On 14 small reactions of ours, the local approximation was 0.014 eV (0.6% of their mean size) from canonical CCSD(T) on average, and at most 0.04 eV (3%), and bound every complex a little too weakly.", "charges_and_bond_orders": "Charges, Wiberg's bond orders (both in intrinsic atomic orbitals) and frontier levels are ωB97M-V's in SMD. Atoms are numbered by their lines in that point's own structure, and angles are in degrees.", "free_energies": "A free energy adds to each method's energy the zero-point and thermal terms of a rigid rotor and harmonic oscillator, with Grimme's free-rotor entropy for soft modes, at 1 mol/L. Each state is the lowest arrangement that was found for it, with no symmetry number or entropy of conformers, so values are for one bond. Changes of conformer and of hydrogen bonds, the moves of protons away from an intermediate's centre or within the reactants' and products' complexes, and a metal's uptake of water are all taken to be fast.", "barriers_and_rates": "The barrier is the largest rise in free energy along the path, from the separate reactants, their complex, or any intermediate that is reached before that rise's top. B3LYP-D4, with estimated thermal terms, judges which minima off the path are so reached. But where such a minimum seemed deep enough to raise the barrier, and its way in lay within about 30 kJ/mol of that top, ωB97M-V at 25 °C settles it for all methods. Every method's barrier is along the path that is lowest by ωB97M-V, which needn't be its own lowest. Rates are Eyring's, with no tunnelling or recrossing. The continuum is that of pure water at 25 °C at every temperature, which is a rough stand-in for a hot or concentrated bath, and its own entropy is counted in the energy. Bringing molecules together costs a gas's entropy here, so a barrier from the separate reactants probably grows too fast with temperature, by roughly 15 kJ/mol in 100 K, and these rates give no reliable activation energy."}, "known_errors": "These calculations missed their check against measurements, in every method. On 31 measured rates of molecules in water, ωB97M-V's barriers are 13 kJ/mol (17%) off on average, which is over a hundredfold in rate. It orders 49 of 53 clearly different pairs of molecules' rates rightly, but its differences are about as far off as the measured ones are large. Against 19 etch rates of Si, Ge and their compounds, each taken as one site's barrier, it's 27 kJ/mol (30%) off, and orders only 16 of 21 clear pairs rightly, so it doesn't predict selectivities. Its 22 activation energies are 30 kJ/mol (51%) too low on average. No molecule tested an oxidation, fluoride's attack on Si, or any bond of Si or Ge but Si–O, and nothing tested HfO₂, ZrO₂, a low-k film or any III–V compound but AlN. For Si–O bonds, ωB97M-V's barriers are 13 kJ/mol (19%) too high on average for four methylsiloxanes with H₃O⁺ and OH⁻, but 30 (30%) too low against six etch rates of silica. In our own tests, three new searches in place of the one, with an earlier and less thorough way of following them up, moved 102 barriers by 4 kJ/mol (6%) on average, 13 of them by over 10, and by at most 26. Converging and vibrating the structures again in a triple-zeta basis on every atom moved 21 smaller cases' barriers by 1.2 kJ/mol (1.4%) on average, and by at most 4. The forces leave out the grid's response. Adding it, on a finer grid, moved 34 structures' free energies by 0.3 kJ/mol on average (0.4% of a typical barrier), and by at most 3.", "separate_reactants": {"about": "The zero of every level is the cluster alone at 1 mol/L, and the etchant together with its waters at 1 mol/L, each in the continuum.", "cluster": {"centre": "Si2", "centre's_charge": 1.6, "centre's_neighbours": [{"atoms": "Si2–O5", "group": "O(Si), which leaves", "length_ang": 1.676, "bond_order": 0.69, "charge": -1.01, "hydrogen_bonds_accepted": 0}, {"atoms": "Si2–C1", "group": "CH₃", "length_ang": 1.861, "bond_order": 0.84, "charge": -0.91, "angle_from_the_leaving_atom": 106}, {"atoms": "Si2–C3", "group": "CH₃", "length_ang": 1.864, "bond_order": 0.83, "charge": -0.92, "angle_from_the_leaving_atom": 108}, {"atoms": "Si2–C4", "group": "CH₃", "length_ang": 1.864, "bond_order": 0.83, "charge": -0.92, "angle_from_the_leaving_atom": 108}], "highest_filled_eV": -10.325, "lowest_empty_eV": 0.655, "imaginary_modes_counted_as_real_per_cm": ["32i"]}, "etchant_with_its_waters": {"molecules": "H₃NO + 3 H₂O", "highest_filled_eV": -10.059}}, "mechanism": "direct: no adduct of the new group was found to lie on the path", "lowest_path_found": [{"point": "the reactants' complex", "molecules": "Si₂C₃H₁₂O₄ + H₃NO + 3 H₂O", "free_energy_at_25_C_kJ_per_mol": {"ωB97M-V": 15.9, "PBE0-D3(BJ)": 11.7, "r²SCAN-D4": 9.0, "LC-ωPBE-D3(BJ)": 17.0, "ωB97M-V in C-PCM": 19.0}, "energy_without_thermal_terms_by_ωB97M-V_kJ_per_mol": -51.9, "centre": "Si2", "centre's_charge": 1.59, "centre's_neighbours": [{"atoms": "Si2–O5", "group": "O(Si), which leaves", "length_ang": 1.683, "bond_order": 0.68, "charge": -1.0, "hydrogen_bonds_accepted": 1}, {"atoms": "Si2–C1", "group": "CH₃", "length_ang": 1.861, "bond_order": 0.84, "charge": -0.91, "angle_from_the_leaving_atom": 106}, {"atoms": "Si2–C3", "group": "CH₃", "length_ang": 1.862, "bond_order": 0.83, "charge": -0.91, "angle_from_the_leaving_atom": 108}, {"atoms": "Si2–C4", "group": "CH₃", "length_ang": 1.864, "bond_order": 0.83, "charge": -0.91, "angle_from_the_leaving_atom": 109}]}, {"point": "saddle 1", "what": "Between the two ends of its descents, Si2–O10 forms and Si2–O5 breaks.", "unstable_mode_per_cm": "72i", "that_mode_mostly_changes": ["Si2–O5"], "free_energy_at_25_C_kJ_per_mol": {"ωB97M-V": 117.4, "PBE0-D3(BJ)": 121.4, "r²SCAN-D4": 116.7, "LC-ωPBE-D3(BJ)": 120.3, "ωB97M-V in C-PCM": 145.4}, "energy_without_thermal_terms_by_ωB97M-V_kJ_per_mol": 59.5, "centre": "Si2", "centre's_charge": 1.52, "centre's_neighbours": [{"atoms": "Si2–O5", "group": "O(Si), which leaves", "length_ang": 2.686, "bond_order": 0.11, "charge": -1.1, "hydrogen_bonds_accepted": 1}, {"atoms": "Si2–C1", "group": "CH₃", "length_ang": 1.862, "bond_order": 0.87, "charge": -0.88, "angle_from_the_leaving_atom": 82}, {"atoms": "Si2–C3", "group": "CH₃", "length_ang": 1.865, "bond_order": 0.86, "charge": -0.89, "angle_from_the_leaving_atom": 83}, {"atoms": "Si2–C4", "group": "CH₃", "length_ang": 1.863, "bond_order": 0.86, "charge": -0.9, "angle_from_the_leaving_atom": 83}, {"atoms": "Si2–O10", "group": "O(N)", "length_ang": 1.806, "bond_order": 0.54, "charge": -0.58, "hydrogen_bonds_accepted": 1, "angle_from_the_leaving_atom": 176}]}, {"point": "the products' complex", "molecules": "SiC₃H₁₁NO + SiH₄O₄ + 3 H₂O", "free_energy_at_25_C_kJ_per_mol": {"ωB97M-V": 37.9, "PBE0-D3(BJ)": 34.8, "r²SCAN-D4": 30.9, "LC-ωPBE-D3(BJ)": 41.9, "ωB97M-V in C-PCM": 50.4}, "energy_without_thermal_terms_by_ωB97M-V_kJ_per_mol": -28.0, "centre": "Si2", "centre's_charge": 1.55, "centre's_neighbours": [{"atoms": "Si2–O5", "group": "OH(Si), which leaves", "length_ang": 5.517, "bond_order": 0, "charge": -0.95, "hydrogen_bonds_accepted": 0}, {"atoms": "Si2–C1", "group": "CH₃", "length_ang": 1.855, "bond_order": 0.87, "charge": -0.9}, {"atoms": "Si2–C3", "group": "CH₃", "length_ang": 1.859, "bond_order": 0.85, "charge": -0.91}, {"atoms": "Si2–C4", "group": "CH₃", "length_ang": 1.859, "bond_order": 0.85, "charge": -0.91}, {"atoms": "Si2–O10", "group": "O(N)", "length_ang": 1.728, "bond_order": 0.64, "charge": -0.58, "hydrogen_bonds_accepted": 2}]}], "barrier": {"at_25_C_kJ_per_mol": {"ωB97M-V": 117.4, "PBE0-D3(BJ)": 121.4, "r²SCAN-D4": 116.7, "LC-ωPBE-D3(BJ)": 120.3, "ωB97M-V in C-PCM": 145.4}, "range_over_the_methods_kJ_per_mol": 28.7, "that_range_as_percent_of_ωB97M-V's_barrier": 24, "by_ωB97M-V_it_runs": "from the separate reactants to saddle 1", "its_parts_by_ωB97M-V_kJ_per_mol": {"energy_in_a_vacuum": 213.0, "the_continuum": -153.5, "zero_point_energy": 8.2, "thermal_enthalpy": 2.1, "minus_T_times_entropy": 47.6}, "the_same_rise_by_the_structures'_B3LYP-D4_kJ_per_mol": 125.0}, "rates": [{"celsius": 25, "barrier_by_ωB97M-V_kJ_per_mol": 117.4, "log10_of_the_rate_per_second_with_1_mol_per_L_of_etchant": {"ωB97M-V": -7.8, "PBE0-D3(BJ)": -8.5, "r²SCAN-D4": -7.6, "LC-ωPBE-D3(BJ)": -8.3, "ωB97M-V in C-PCM": -12.7}, "log10_of_the_dilute_rate_constant_from_the_separate_reactants_by_ωB97M-V_L_per_mol_s": -7.8}, {"celsius": 80, "barrier_by_ωB97M-V_kJ_per_mol": 127.2, "log10_of_the_rate_per_second_with_1_mol_per_L_of_etchant": {"ωB97M-V": -5.9, "PBE0-D3(BJ)": -6.5, "r²SCAN-D4": -5.8, "LC-ωPBE-D3(BJ)": -6.4, "ωB97M-V in C-PCM": -10.1}}], "net_reaction": {"about": "That bond's reaction with the neutral reagent, between separate molecules in the continuum with no explicit water, each at 1 mol/L but for water, which is pure. Against eight measured equilibria, ωB97M-V's net reactions are 28 kJ/mol (109%) too favourable for the four in which HF replaces a borate's OH, and 6 (47%) off on average for the rest.", "smiles": "C[Si](C)(C)O[Si](O)(O)O + NO >> C[Si](C)(C)ON + O[Si](O)(O)O", "free_energy_at_25_C_kJ_per_mol": {"ωB97M-V": 15.8, "PBE0-D3(BJ)": 17.8, "r²SCAN-D4": 14.6, "LC-ωPBE-D3(BJ)": 19.8, "CCSD(T)": 15.9, "ωB97M-V in C-PCM": 19.0}, "energy_without_thermal_terms_by_ωB97M-V_kJ_per_mol": 22.4}, "other_saddles_or_held_points": {"about": "These are the structures' own B3LYP-D4 energies, with no thermal terms, above the reactants' complex. None is on the paths above.", "list": [{"between": ["the products' complex", "an adduct"], "is_a_saddle": true, "energy_kJ_per_mol": 111.8, "changing_bonds_ang": ["Si–O 2.69"]}]}, "starts_in_the_search": 9251, "series": ["Si–OSi(OH)₃, with OH or CH₃ on the centre, in which what changes is the number of CH₃ groups on the centre", "Si(CH₃)₃–OSi(OH)₃ with each etchant"], "structures_ang": {"the separate cluster": ["C 0.528 1.488 2.069", "Si 0.647 0.422 0.548", "C 1.447 1.340 -0.864", "C 1.530 -1.180 0.903", "O -0.928 0.057 0.106", "Si -1.859 -0.747 -0.932", "O -2.754 -1.910 -0.203", "O -0.844 -1.360 -2.069", "O -3.027 0.198 -1.583", "H 0.018 0.955 2.888", "H -0.031 2.415 1.860", "H 1.535 1.771 2.421", "H 0.890 2.262 -1.099", "H 1.481 0.718 -1.773", "H 2.481 1.623 -0.605", "H 1.024 -1.739 1.708", "H 1.561 -1.822 0.007", "H 2.569 -0.990 1.221", "H -2.290 -2.606 0.285", "H -1.220 -1.874 -2.798", "H -2.757 0.979 -2.088"], "the reactants' complex": ["C 0.150 0.815 2.861", "Si -0.827 -0.527 2.018", "C -0.781 -2.124 2.975", "C -2.579 0.021 1.695", "O -0.067 -0.799 0.541", "Si -0.372 -1.261 -0.990", "O -1.690 -2.236 -0.928", "O -0.611 0.064 -1.914", "O 0.864 -2.138 -1.597", "O 0.648 2.972 -0.440", "N -0.639 2.458 -0.771", "O 2.914 -0.467 -2.301", "O 1.124 0.750 -3.927", "O 2.262 0.861 0.058", "H -0.282 1.038 3.851", "H 0.137 1.742 2.266", "H 1.200 0.514 3.008", "H -1.324 -2.919 2.438", "H 0.257 -2.461 3.130", "H -1.252 -1.997 3.964", "H -3.088 0.245 2.647", "H -2.603 0.932 1.075", "H -3.156 -0.763 1.178", "H -2.049 -2.593 -1.753", "H -0.643 0.981 -1.447", "H 1.677 -1.644 -1.865", "H 1.233 2.178 -0.318", "H -1.215 2.526 0.075", "H -1.034 3.129 -1.437", "H 3.772 -0.724 -2.670", "H 2.419 0.000 -3.023", "H 0.422 0.478 -3.288", "H 0.913 0.285 -4.751", "H 2.618 0.438 -0.755", "H 1.601 0.226 0.396"], "saddle 1": ["C -1.248 1.157 -0.310", "Si 0.218 0.012 -0.213", "C 0.287 -1.296 1.114", "C 1.838 0.627 -0.898", "O 0.865 1.626 1.834", "Si -0.131 2.039 2.981", "O -1.338 0.956 3.361", "O 0.545 2.186 4.497", "O -0.855 3.490 2.580", "O -0.336 -1.006 -1.598", "N 0.395 -2.124 -1.996", "O 3.102 0.436 2.488", "O -1.076 -2.997 -4.132", "O -2.683 -0.997 -3.146", "H -0.979 2.173 0.005", "H -1.624 1.200 -1.344", "H -2.069 0.799 0.331", "H 0.563 -0.878 2.087", "H -0.698 -1.784 1.206", "H 1.027 -2.073 0.857", "H 2.335 1.326 -0.215", "H 2.530 -0.211 -1.087", "H 1.658 1.139 -1.858", "H -1.924 0.693 2.638", "H 1.383 2.667 4.541", "H -1.502 3.834 3.213", "H -1.928 -0.834 -2.541", "H 1.365 -1.875 -2.247", "H 0.422 -2.844 -1.256", "H 2.227 0.880 2.242", "H 2.935 -0.509 2.364", "H -0.682 -2.797 -4.996", "H -1.764 -2.302 -3.990", "H -2.773 -0.180 -3.660", "H -0.085 -2.531 -2.854"], "the products' complex": ["C 1.970 0.566 1.480", "Si 0.220 0.521 2.092", "C -0.054 -0.701 3.465", "C -0.461 2.201 2.504", "O 1.749 0.293 -3.204", "Si 0.153 0.548 -2.988", "O -0.183 1.347 -1.600", "O -0.376 1.462 -4.242", "O -0.627 -0.889 -3.026", "O -0.635 -0.054 0.704", "N -2.051 -0.253 0.773", "O -2.940 -0.995 -1.741", "O 2.921 -1.398 -1.442", "O 0.422 -2.262 -0.695", "H 2.626 0.980 2.264", "H 2.330 -0.444 1.230", "H 2.063 1.201 0.585", "H 0.506 -0.386 4.361", "H -1.118 -0.769 3.742", "H 0.298 -1.705 3.177", "H -1.534 2.155 2.750", "H -0.325 2.901 1.663", "H 0.066 2.612 3.382", "H -0.313 0.827 -0.772", "H -0.021 2.357 -4.354", "H -1.541 -0.920 -2.616", "H 2.225 -0.307 -2.569", "H -2.223 -0.956 1.501", "H -2.470 0.625 1.099", "H -2.661 -0.715 -0.820", "H -3.580 -0.326 -2.029", "H 2.084 -1.795 -1.089", "H 3.372 -2.124 -1.898", "H 0.075 -1.549 -0.119", "H 0.036 -2.048 -1.567"]}, "run_times": ["search by a learned potential (OrbMol-v2) plus a model of solvation (35 atoms): 1,065 s on 32 vCPUs (AMD EPYC).", "convergence of saddles, with the descents to their ends, by B3LYP-D4 in C-PCM water, in PySCF, 6 runs (35 atoms): 115 to 2,556 s each on 16 vCPUs (AMD EPYC, Intel Xeon).", "relaxation of the lowest candidates by B3LYP-D4 in C-PCM water, in PySCF, 2 runs (35 atoms): 677 to 743 s each on 16 vCPUs (Intel Xeon).", "vibrations by B3LYP-D4 in C-PCM water, in PySCF, 3 runs (35 atoms): 1,022 to 1,728 s each on 32 vCPUs (AMD EPYC).", "search by a learned potential (OrbMol-v2) plus a model of solvation, 3 runs (14 to 21 atoms): 185 to 363 s each on 16 vCPUs (AMD EPYC).", "relaxation of the lowest candidates by B3LYP-D4 in C-PCM water, in PySCF (21 atoms): 327 s on 8 vCPUs (AMD EPYC).", "vibrations by B3LYP-D4 in C-PCM water, in PySCF, 2 runs (17 to 21 atoms): 121 to 338 s each on 16 vCPUs (AMD EPYC).", "relaxation of the lowest candidates by B3LYP-D4 in C-PCM water, in PySCF, 4 runs (5 to 17 atoms): 22 to 138 s each on 4 vCPUs (AMD EPYC).", "vibrations by B3LYP-D4 in C-PCM water, in PySCF, 3 runs (5 to 14 atoms): 15 to 194 s each on 4 vCPUs (AMD EPYC, Intel Xeon).", "search by a learned potential (OrbMol-v2) plus a model of solvation, 2 runs (5 to 9 atoms): 72 to 208 s each on 4 vCPUs (AMD EPYC).", "def2-TZVPD single points in PySCF, in four functionals in SMD water, and in ωB97M-V also in C-PCM and a vacuum, 3 runs (35 atoms): 829 to 1,091 s each on 8 vCPUs (AMD EPYC, Intel Xeon).", "def2-TZVPD single points in PySCF, in four functionals in SMD water, and in ωB97M-V also in C-PCM and a vacuum, 5 runs (5 to 21 atoms): 28 to 441 s each on 4 vCPUs (AMD EPYC, Intel Xeon)."]}